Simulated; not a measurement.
{"formula": "PdSeO3", "space_group": "P2_1/m", "property": "band gap", "method": {"name": "HSE06, without phonons or spin–orbit coupling, but for the values that name the coupling", "program": "dft", "known_error": "We have no test on such crystals, and in our tests on nine compounds of Pd, Pt or Ir without moments, none an oxide, fluoride or chloride, HSE06 missed the measured gap by 0.3 eV on average, either way."}, "notes": ["If this gap lies between the filled and the empty d levels of Pd, excitations within that shell can absorb light far below it.", "Coordinates of k are in the reciprocal axes of the conventional cell."], "values": {"band_gap_eV": 2.84, "gap_type": "indirect", "valence_top_at": "zone-boundary point k = (0.5, 0, 0)", "conduction_bottom_at": "Γ", "least_direct_gap_eV": 3.22, "least_direct_gap_at": "Γ", "band_gap_with_spin_orbit_eV": 2.79}, "measured": ["Measured on PdSeO3 (P21/m): optical gap 2.71 eV (nanostructure, 2 layers, UV-vis absorption)."], "structure": {"cell": {"a": 3.87, "b": 6.385, "c": 6.112, "beta": 96.4}, "sites": [["Pd", "2a", 0, 0, 0], ["Se", "2e", 0.4376, 0.25, 0.6696], ["O", "2e", 0.2926, 0.25, 0.9411], ["O", "4f", 0.2965, 0.5395, 0.2901]], "relaxed_in": "r²SCAN+rVV10", "starting_structure": "a measured one from the Crystallography Open Database"}, "ground_state": {"method": "r²SCAN+rVV10", "program": "dft", "energy_above_hull_meV_per_atom": 5, "band_gap_eV": 1.38, "magnetic_order": "none"}, "notes_on_the_results": {"notes": ["The gap with spin–orbit coupling is HSE06's, less the 0.05 eV that the coupling takes from the gap in r²SCAN on this structure."]}, "run_times": {"this_property": ["HSE06 single point with band energies (10 atoms, 112 k-points, bands at 3 k-points): 85 s on 16 vCPUs (AMD EPYC).", "r²SCAN single point, 2 runs (10 atoms): 7 s (60 k-points) and 7 s (240 k-points) on 4 vCPUs.", "r²SCAN single point with band energies (10 atoms, 60 k-points, bands at 144 k-points): 4 s on 16 vCPUs (AMD EPYC).", "r²SCAN single point with band energies, 2 runs (10 atoms, 60 k-points): 4 s (bands at 10 k-points) and 10 s (bands at 29 k-points) on 4 vCPUs.", "r²SCAN+SOC single point with band energies (10 atoms, 60 k-points, with a search for the band edges): 1.9 min on 16 vCPUs (AMD EPYC).", "Together these used 57 vCPU-minutes.", "Of these, the runs added for a study of the band edges with spin–orbit coupling used 34 vCPU-minutes."]}}